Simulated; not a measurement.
{"property": "hyperfine couplings of a paramagnetic defect, as ESR and ENDOR would see them", "host": "diamond", "formula": "C", "defect": "N on a site of C next to a vacancy of C", "symbol": "N_C–v_C", "charge": 0, "spin_S": "1/2", "method": "Every coupling is calculated by DFT, and not measured, in the plane-wave PAW program VASP 6.6.1 (a patched build), with the tensors as in Szász, Hornos, Marsman and Gali (Phys. Rev. B 88, 075202). Each is under its method's name: the screened hybrid HSE06; DD-PBE0, an unscreened hybrid with a share of 1/ε∞ = 0.173 of exact exchange (with ε∞ from r²SCAN in our DFT code); the meta-GGA r²SCAN; or the GGA PBEsol. With less exact exchange a trapped carrier tends to spread further. The cell has 216 sites, on r²SCAN's lattice from our DFT code, with the Γ point alone, a cutoff of 400 eV and the PAW files C and N. The starting structure and the spin came from an earlier search over sites, shapes and spins, in r²SCAN and HSE06 in our DFT code. HSE06 relaxed it at that spin, aiming at forces under 0.05 eV/Å. Each method was then made self-consistent at that one structure and spin, from HSE06's orbitals. The contact term includes VASP's perturbative term for the core's polarisation at C and N, which VASP finds with a GGA's potential in every method. The calculation is scalar-relativistic, with no spin–orbit coupling, and so has no g shift and no orbital term. It has no vibrations either. Nuclear spins, moments and abundances are from EasySpin's table, after Stone (IAEA INDC(NDS)-0658 and 0650).", "lab_check": "For nuclei other than transition-metal guests' own, the method passed its check against 73 measured couplings of 45 centres: HSE06's median error in a coupling's size was 7%, with 65 within 30%. DD-PBE0's was 7%, r²SCAN's 10% and PBEsol's 19%. HSE06's median error in 16 measured quadrupole couplings' sizes was 8%, and 58 of 71 centres had the point group of their source's model. Signs weren't checked, and many of the measured values were read from abstracts or from others' tables. Another 8 measured centres have no finished calculation.", "known_error": "In tests in HSE06 on a few centres, the largest coupling of the atom with the most spin changed by up to 7% in a cell twice as large (5 centres, in SiC, AlN, Si₃N₄ and HfO₂), by up to 3% with a higher cutoff and finer grids (9 centres), and by under 1% when relaxed further (10). In the first two of those tests, weaker couplings changed by up to 11% and 6%. All of those were at the Γ point. For five more centres in smaller cells of InGaZnO₄, In₂O₃ and ZnO, three of them at a mean-value point, the higher cutoff and finer grids changed none by over 4%. In narrower gaps the spin reaches further, and the errors are larger: for Se⁺ in Si, in PBEsol, 512 sites on a mesh changed the nearest Si's coupling by about 20%, and a weaker one by over a factor of two. Each PAW file was tested on a few small radicals or free ions, against all-electron X2C in PySCF in the same functional, with the coupling's operator by our own code. Each isotope below has VASP's error in a for the worst test with s-like spin, and for the worst with pure p or d spin, whose a comes from polarisation alone, where there was such a test. Those errors are percentages of the all-electron HSE06 value, and a positive one lies on the side away from zero. With p or d spin, much of r²SCAN's and PBEsol's difference from HSE06 in a is this error in the core's treatment, so b and the atoms' spins compare the functionals more fairly. The field gradients weren't tested in that way. Quadrupole couplings of B, Zn, Ga, Ge and In may be somewhat off. Searching 61 defects again, with three times the random moves, found a lower state at 7 of their 183 stable charges (4%).", "definitions": "Couplings are for H = S·A·I, with the state's whole spin S, and include the sign of the isotope's magnetic moment. The isotropic part a is the contact term. The axial part b is half of the dipolar principal value of largest size, so an axial tensor has a + 2b along its axis and a − b across it. At g = 2, 28.0 MHz splits a line by 1 mT. Vzz is the electric field gradient's principal value of largest size, and η is |Vxx − Vyy|/|Vzz|. In the methods other than HSE06, b and Vzz are from the principal values whose axes lie nearest to HSE06's. An atom's spin is the net spin, in electrons, of all the space that is nearer to it than to any other atom, so a vacancy's is shared among its neighbours. The parts by angular momentum are those within its PAW sphere, which misses much of a diffuse orbital and can take in some of a neighbour's. Places are in Å from the defect's middle. They and the axes are in the Cartesian frame of the primitive cell below. A small v is a vacancy.", "notes": ["In HSE06 the opposed spins add to -0.61, with up to -0.52 on one atom. If that is a further unpaired electron, and not just polarisation, one determinant isn't a pure spin state, and these couplings lack the projection on to one, which can change them by a third or more."], "structure_in_HSE06": {"in_words": "One N lies on a 4-fold site of C, with 3 C at 1.47 to 1.48 Å. A 4-fold site of C is empty, 1.67 Å from the N.", "atoms_as_element_x_y_z_spin": ["N 0.48 -0.48 0.48 0.02", "C -0.44 -1.30 1.30 0.00", "C 1.30 -1.30 -0.44 0.00", "C 1.30 0.44 1.30 0.00", "C 0.44 1.45 -1.45 -0.52", "C -1.44 -0.47 -1.47 0.64", "C -1.44 1.47 0.47 0.64"]}, "spin_on_all_atoms_by_element": {"HSE06": {"C": 0.98, "N": 0.02}, "DD-PBE0": {"C": 0.98, "N": 0.02}, "r²SCAN": {"C": 0.97, "N": 0.03}, "PBEsol": {"C": 0.98, "N": 0.02}}, "isotopes": {"¹⁴N": {"I": "1", "γ/2π_MHz/T": 3.078, "Q_barn": 0.02044, "natural_abundance_percent": 99.632, "tests_on_radicals": {"with s-like spin": {"all_electron_a_in_HSE06_MHz": 127, "VASP's_error_percent": {"HSE06": 2, "r²SCAN": 13, "PBEsol": 5}}, "with pure p spin": {"all_electron_a_in_HSE06_MHz": 26.2, "VASP's_error_percent": {"HSE06": 6, "r²SCAN": 67, "PBEsol": 22}}, "VASP's_error_in_b_in_HSE06_percent": 3}}, "¹³C": {"I": "1/2", "γ/2π_MHz/T": 10.708, "natural_abundance_percent": 1.07, "tests_on_radicals": {"with s-like spin": {"all_electron_a_in_HSE06_MHz": 288, "VASP's_error_percent": {"HSE06": 1, "r²SCAN": 9, "PBEsol": 5}}, "with pure p spin": {"all_electron_a_in_HSE06_MHz": 83.2, "VASP's_error_percent": {"HSE06": 5, "r²SCAN": 40, "PBEsol": 19}}, "VASP's_error_in_b_in_HSE06_percent": 3}}}, "about_the_shells": "No symmetry was imposed on the runs. The approximate point group has those of the crystal's operations that keep the nearby atoms within 0.07 Å (0.2 Å in a flexible network, if its bonds match), and the main spins and their couplings within 15%, in HSE06 or on a mesh if one was run. Spins and tensors are averaged over it, since the supercell and its k-point often have less symmetry than the defect. Where they split like nuclei by more than that, the group found is too low. A shell is the nuclei of one element that lie about as far from the defect's middle and whose principal values match within about 5% of the largest, by symmetry or by chance. Its values are their mean, and its place, neighbours and axis are those of one of them. Only the defect's own atoms, those with the most spin and the most strongly coupled are given, and none that lies nearly as close to the defect's image in the next cell. The values are for one frozen structure, whose spin can be gathered on fewer atoms than ESR finds. A real centre that hops or tunnels between like distortions shows their average, and one on another of the host's sites may differ.", "approximate_point_group": "Cs", "shells": [{"nucleus": "¹⁴N", "count": 1, "role": "the defect's own", "place_Å": "0.48 -0.48 0.48", "from_the_nearest_atom_with_the_most_spin_Å": 2.74, "neighbours": "3 C at 1.47 to 1.48 Å", "spin_on_each_atom": {"HSE06": 0.023, "DD-PBE0": 0.023, "r²SCAN": 0.025, "PBEsol": 0.02}, "spin_in_its_sphere_in_HSE06": {"s": 0.002, "p": 0.014}, "isotropic_a_MHz": {"HSE06": 6.92, "DD-PBE0": 6.5, "r²SCAN": 8.1, "PBEsol": 3.58}, "core's_part_of_a_in_HSE06_MHz": -1.05, "axial_b_MHz": {"HSE06": 1.58, "DD-PBE0": 1.57, "r²SCAN": 1.78, "PBEsol": 1.17}, "principal_values_in_HSE06_MHz": [10.1, 5.87, 4.81], "axis_of_b_in_HSE06": "0.84 -0.38 0.38", "quadrupole_coupling_eQVzz/h_MHz": {"HSE06": -6.64, "DD-PBE0": -6.62, "r²SCAN": -6.61, "PBEsol": -6.5}, "η_in_HSE06": 0.0}, {"nucleus": "¹³C", "count": 2, "role": "the one with the most spin in HSE06", "place_Å": "-1.44 -0.47 -1.47", "neighbours": "3 C at 1.49 to 1.51 Å", "spin_on_each_atom": {"HSE06": 0.635, "DD-PBE0": 0.609, "r²SCAN": 0.634, "PBEsol": 0.481}, "spin_in_its_sphere_in_HSE06": {"s": 0.042, "p": 0.369}, "isotropic_a_MHz": {"HSE06": 219, "DD-PBE0": 206, "r²SCAN": 260, "PBEsol": 160}, "core's_part_of_a_in_HSE06_MHz": -76.6, "axial_b_MHz": {"HSE06": 66.7, "DD-PBE0": 64.5, "r²SCAN": 68.7, "PBEsol": 51.4}, "principal_values_in_HSE06_MHz": [353, 153, 152], "axis_of_b_in_HSE06": "0.58 0.58 0.58"}, {"nucleus": "¹³C", "count": 1, "place_Å": "0.44 1.44 -1.45", "from_the_nearest_atom_with_the_most_spin_Å": 2.68, "neighbours": "3 C at 1.49 to 1.51 Å", "spin_on_each_atom": {"HSE06": -0.518, "DD-PBE0": -0.475, "r²SCAN": -0.521, "PBEsol": -0.253}, "spin_in_its_sphere_in_HSE06": {"s": -0.034, "p": -0.302}, "isotropic_a_MHz": {"HSE06": -176, "DD-PBE0": -158, "r²SCAN": -214, "PBEsol": -80.0}, "core's_part_of_a_in_HSE06_MHz": 62.2, "axial_b_MHz": {"HSE06": -53.5, "DD-PBE0": -49.7, "r²SCAN": -55.6, "PBEsol": -27.0}, "principal_values_in_HSE06_MHz": [-283, -122, -122], "axis_of_b_in_HSE06": "0.57 0.58 -0.58"}, {"nucleus": "¹³C", "count": 2, "place_Å": "-1.37 3.16 2.20", "from_the_nearest_atom_with_the_most_spin_Å": 2.42, "neighbours": "4 C at 1.53 to 1.55 Å", "spin_on_each_atom": {"HSE06": 0.038, "DD-PBE0": 0.038, "r²SCAN": 0.04, "PBEsol": 0.033}, "spin_in_its_sphere_in_HSE06": {"s": 0.005, "p": 0.025}, "isotropic_a_MHz": {"HSE06": 33.8, "DD-PBE0": 32.4, "r²SCAN": 37.5, "PBEsol": 26.9}, "core's_part_of_a_in_HSE06_MHz": -4.71, "axial_b_MHz": {"HSE06": 4.89, "DD-PBE0": 4.8, "r²SCAN": 5.13, "PBEsol": 4.15}, "principal_values_in_HSE06_MHz": [43.5, 29.1, 28.7], "axis_of_b_in_HSE06": "-0.52 0.61 0.60"}, {"nucleus": "¹³C", "count": 2, "place_Å": "-3.16 -0.41 -3.17", "from_the_nearest_atom_with_the_most_spin_Å": 2.42, "neighbours": "4 C at 1.53 to 1.55 Å", "spin_on_each_atom": {"HSE06": 0.038, "DD-PBE0": 0.037, "r²SCAN": 0.039, "PBEsol": 0.031}, "spin_in_its_sphere_in_HSE06": {"s": 0.005, "p": 0.024}, "isotropic_a_MHz": {"HSE06": 33.0, "DD-PBE0": 31.6, "r²SCAN": 36.6, "PBEsol": 25.9}, "core's_part_of_a_in_HSE06_MHz": -4.62, "axial_b_MHz": {"HSE06": 4.88, "DD-PBE0": 4.77, "r²SCAN": 5.13, "PBEsol": 4.0}, "principal_values_in_HSE06_MHz": [42.8, 28.3, 28.0], "axis_of_b_in_HSE06": "0.59 0.52 0.61"}, {"nucleus": "¹³C", "count": 2, "place_Å": "-3.15 -2.19 -1.38", "from_the_nearest_atom_with_the_most_spin_Å": 2.43, "neighbours": "4 C at 1.54 to 1.56 Å", "spin_on_each_atom": {"HSE06": 0.036, "DD-PBE0": 0.035, "r²SCAN": 0.038, "PBEsol": 0.03}, "spin_in_its_sphere_in_HSE06": {"s": 0.005, "p": 0.023}, "isotropic_a_MHz": {"HSE06": 31.8, "DD-PBE0": 30.5, "r²SCAN": 35.4, "PBEsol": 25.1}, "core's_part_of_a_in_HSE06_MHz": -4.41, "axial_b_MHz": {"HSE06": 4.73, "DD-PBE0": 4.63, "r²SCAN": 4.98, "PBEsol": 3.86}, "principal_values_in_HSE06_MHz": [41.3, 27.2, 27.0], "axis_of_b_in_HSE06": "0.59 0.60 0.53"}, {"nucleus": "¹³C", "count": 1, "place_Å": "0.41 3.16 -3.16", "from_the_nearest_atom_with_the_most_spin_Å": 4.41, "neighbours": "4 C at 1.53 to 1.55 Å", "spin_on_each_atom": {"HSE06": -0.033, "DD-PBE0": -0.031, "r²SCAN": -0.034, "PBEsol": -0.019}, "spin_in_its_sphere_in_HSE06": {"s": -0.004, "p": -0.021}, "isotropic_a_MHz": {"HSE06": -26.6, "DD-PBE0": -24.3, "r²SCAN": -29.8, "PBEsol": -13.4}, "core's_part_of_a_in_HSE06_MHz": 4.16, "axial_b_MHz": {"HSE06": -4.07, "DD-PBE0": -3.85, "r²SCAN": -4.32, "PBEsol": -2.33}, "principal_values_in_HSE06_MHz": [-34.8, -22.7, -22.4], "axis_of_b_in_HSE06": "0.52 0.60 -0.60"}, {"nucleus": "¹³C", "count": 2, "place_Å": "2.19 3.15 -1.37", "from_the_nearest_atom_with_the_most_spin_Å": 4.4, "neighbours": "4 C at 1.54 to 1.57 Å", "spin_on_each_atom": {"HSE06": -0.031, "DD-PBE0": -0.029, "r²SCAN": -0.033, "PBEsol": -0.018}, "spin_in_its_sphere_in_HSE06": {"s": -0.004, "p": -0.02}, "isotropic_a_MHz": {"HSE06": -25.4, "DD-PBE0": -23.2, "r²SCAN": -28.6, "PBEsol": -12.8}, "core's_part_of_a_in_HSE06_MHz": 3.92, "axial_b_MHz": {"HSE06": -3.86, "DD-PBE0": -3.65, "r²SCAN": -4.09, "PBEsol": -2.2}, "principal_values_in_HSE06_MHz": [-33.2, -21.7, -21.4], "axis_of_b_in_HSE06": "0.58 0.60 -0.55"}], "agreement_between_methods": {"about": "Each is against HSE06. The overlap is 1 − Σ|s − s′|/Σ(|s| + |s′|) over all atoms, and is 1 where their spins are the same. The counts and the mean are over the shells above that have a principal value of 5 MHz or more in HSE06, and the mean is of the changes' sizes, in the principal value whose axis lies nearest to that of HSE06's largest.", "DD-PBE0": {"overlap_of_the_atoms'_spins": 0.97, "shells_with_the_same_sign_of_a": "8 of 8", "same_strongest_shell": true, "mean_change_in_the_largest_principal_value_percent": 6}, "r²SCAN": {"overlap_of_the_atoms'_spins": 0.98, "shells_with_the_same_sign_of_a": "8 of 8", "same_strongest_shell": true, "mean_change_in_the_largest_principal_value_percent": 12}, "PBEsol": {"overlap_of_the_atoms'_spins": 0.82, "shells_with_the_same_sign_of_a": "8 of 8", "same_strongest_shell": true, "mean_change_in_the_largest_principal_value_percent": 35}}, "host_crystal": {"space_group": "Fd-3m", "primitive_cell_Å": ["0.0000 1.7799 -1.7799", "-1.7799 -1.7799 0.0000", "0.0000 1.7799 1.7799"], "supercell_matrix": [[-3, 0, 3], [-3, 0, -3], [-3, -6, -3]], "nearest_image_Å": 10.7}, "run_times": ["a rough start in PBEsol or PBEsol+U, an HSE06 relaxation, and the couplings in HSE06 and then in the three other methods, in VASP (215 atoms): 1,100 s on 16 vCPUs (Intel Xeon)."]}